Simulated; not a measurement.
{"formula": "SrIr2PdGa4", "space_group": "R-3m", "property": "orbital make-up of the electronic states", "method": {"name": "r²SCAN, with Löwdin's projections of the states", "program": "our DFT code", "known_error": "In our tests on 61 crystals, our DFT code and VASP agreed within 0.05 eV on a centre and 1 point on a share nine times in ten, but another choice of orbitals often changes a share by 10 to 60% of itself, and typically moves a centre by 0.1 eV, or by 0.3 for an early metal's d and 0.7 for a metal's p."}, "notes": ["Our DFT code projects the states on free atoms' orbitals, made orthogonal by Löwdin's method, and our own script averages over energy, so counts and shares are approximate.", "A shell's centre is the mean energy of the middle 80% of its filled states, over all its element's atoms, and its marks are the means around their 10% and 90% points. Its count includes its share of the bonds, so a formally empty shell has one too.", "Energies are from the Fermi level, and states are counted down to −12 eV, or −17 for Ga 4s and Ga 4p. A shell may have gaps between its marks, so its centre is a mean and needn't be a level. Weight in a distant band can pull a mark far out, and the centre too.", "Densities of states are of both spins, and are converged to about 5%, except beside narrow peaks and in dips. Those at the Fermi level are averaged over about 0.1 eV, so beside a steep edge they take in its tail.", "The rest of the states lies in shells that aren't named, such as most elements' outer s, or in no orbital, as between the atoms. Most metals' empty p shells aren't projected on, so their neighbours' counts and shares take in part of that weight.", "The empty d shell of Sr is projected on for the shares, and not for the counts.", "The d shell of Sr is wide enough to take in part of the neighbours' states, so its weight at the Fermi level can be too high.", "These states are calculated without spin–orbit coupling, which would split Ir 5d."], "values": {"filled_shells": {"Ir 5d": {"electrons_per_atom": 8.1, "centre_eV": -2.79, "lower_mark_eV": -5.3, "upper_mark_eV": -1.2}, "Pd 4d": {"electrons_per_atom": 9.2, "centre_eV": -3.98, "lower_mark_eV": -6.4, "upper_mark_eV": -2.0}, "Ga 4s": {"electrons_per_atom": 1.2, "centre_eV": -6.87, "lower_mark_eV": -9.7, "upper_mark_eV": -2.3}, "Ga 4p": {"electrons_per_atom": 2.2, "centre_eV": -3.71, "lower_mark_eV": -8.2, "upper_mark_eV": -0.7}}, "states_at_the_fermi_level_per_eV_per_atom": 0.37, "mean_states_per_eV_per_atom_in_ranges_from_the_fermi_level": {"−1.5 to 0 eV": 0.43, "−0.3 to 0 eV": 0.41, "0 to 0.3 eV": 0.35, "0 to 1.5 eV": 0.4}, "shares_at_the_fermi_level_percent": {"Ga 4p": 35, "Ir 5d": 33, "Sr 4d": 13, "Pd 4d": 7, "Ga 4s": 5, "the rest": 7}, "states_at_the_fermi_level_per_eV_per_atom_of_its_element": {"Sr 4d": 0.38, "Ir 5d": 0.48, "Pd 4d": 0.21, "Ga 4s": 0.039, "Ga 4p": 0.26}}, "structure": {"cell": {"a": 4.253, "c": 27.714}, "sites": [["Sr", "3a", 0, 0, 0], ["Ir", "6c", 0, 0, 0.2281], ["Pd", "3b", 0, 0, 0.5], ["Ga", "6c", 0, 0, 0.1319], ["Ga", "6c", 0, 0, 0.4066]], "relaxed_in": "r²SCAN", "starting_structure": "a calculated one from the Alexandria database"}, "ground_state": {"method": "r²SCAN", "program": "our DFT code", "energy_above_hull_meV_per_atom": 95, "magnetic_order": "none"}, "notes_on_the_results": {"notes": ["Within 1.5 eV of the Fermi level the density of states, per eV and atom and averaged over about 0.1 eV, is highest (0.79) at the lower end of that range. Within 1.5 eV of the Fermi level it is lowest (0.27) at +0.65 eV."]}, "run_times": {"this_property": ["Our DFT code, r²SCAN single point with density of states, 2 runs (8 atoms, 10×10×10 k-mesh, 18×18×18 k-mesh for the density of states): 35 to 50 s each on 16 vCPUs (AMD EPYC).", "Of these, the runs added for the analysis of the shells (methods run: r²SCAN) used 13 vCPU-minutes.", "Of these, the runs added for the analysis of the Fermi level (methods run: r²SCAN) used 9.3 vCPU-minutes.", "A calculation may also rest on runs that weren't added for it."]}}